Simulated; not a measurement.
{"formula": "K4V2O3(SO4)4", "space_group": "P-1", "property": "band gap under pressure", "method": {"name": "r²SCAN, from cells of slightly less and more volume with the shape and atoms relaxed, at 0 K", "program": "dft", "known_error": "In our tests of r²SCAN on nine mostly stiff crystals without moments, the gap's dE/d ln V was on average 1.0 eV from the measured one and its dE/dP 7 meV per GPa, though a soft crystal's error per GPa can be many times that."}, "notes": ["The remaining notes are on the crystal's structure and ground state.", "In our tests on thirteen oxides of pentavalent V, the gap in r²SCAN was from 13% narrower than the measured one to 30% wider, and more often wider."], "caution": "Some of these results are doubtful; see the notes after them.", "structure": {"cell": {"a": 7.878, "b": 10.434, "c": 11.912, "alpha": 76.74, "beta": 74.94, "gamma": 71.21}, "sites": [["K", "2i", 0.0602, 0.1652, 0.0486], ["K", "2i", 0.2041, 0.6509, 0.5527], ["K", "2i", 0.2926, 0.4581, 0.1436], ["K", "2i", 0.401, 0.0308, 0.3417], ["V", "2i", 0.1184, 0.2232, 0.6941], ["V", "2i", 0.4573, 0.2831, 0.7969], ["S", "2i", 0.0764, 0.9984, 0.6501], ["S", "2i", 0.1949, 0.5239, 0.8622], ["S", "2i", 0.3003, 0.3168, 0.472], ["S", "2i", 0.4228, 0.8245, 0.0034], ["O", "2i", 0.0137, 0.1476, 0.5939], ["O", "2i", 0.0456, 0.5995, 0.8018], ["O", "2i", 0.0594, 0.7107, 0.2178], ["O", "2i", 0.0758, 0.0548, 0.2855], ["O", "2i", 0.1259, 0.3689, 0.5706], ["O", "2i", 0.1738, 0.022, 0.7374], ["O", "2i", 0.1726, 0.3947, 0.9371], ["O", "2i", 0.2052, 0.9157, 0.566], ["O", "2i", 0.2348, 0.9022, 0.0034], ["O", "2i", 0.233, 0.3233, 0.3678], ["O", "2i", 0.2493, 0.608, 0.9205], ["O", "2i", 0.2977, 0.2204, 0.7598], ["O", "2i", 0.3647, 0.472, 0.7615], ["O", "2i", 0.3772, 0.1744, 0.5259], ["O", "2i", 0.3717, 0.7462, 0.3069], ["O", "2i", 0.4137, 0.4064, 0.4584], ["O", "2i", 0.4382, 0.6824, 0.0782], ["O", "2i", 0.4601, 0.1857, 0.1117], ["O", "2i", 0.494, 0.1214, 0.9197]], "relaxed_in": "r²SCAN", "starting_structure": "a calculated one from the Materials Project"}, "values": {"gap_slope_with_pressure_meV_per_GPa": 12.0, "gap_slope_with_log_volume_eV": -0.27, "least_direct_gap_slope_with_log_volume_eV": -0.31, "hydrostatic_bulk_modulus_GPa": 22.5}, "ground_state": {"method": "r²SCAN", "program": "dft", "energy_above_hull_meV_per_atom": 0, "band_gap_eV": 2.18, "magnetic_order": "none"}, "notes_on_the_results": {"notes": ["With 2% less and more volume (steps of 0.02 in ln V), and the shape and atoms relaxed, the pressure changes by +0.48 and −0.42 GPa, which is a bulk modulus of 22.5 GPa. Each 1% of volume changes a by 0.43%, b by 0.29% and c by 0.26%, and the angles too.", "The r²SCAN gap changes by +6 meV when squeezed and by −5 meV when stretched, so dE/d ln V is −0.27 eV and dE/dP is 12.0 meV per GPa.", "The least direct gap changes by +7 meV when squeezed and by −5 meV when stretched, so its dE/d ln V is −0.31 eV and its dE/dP is 13.6 meV per GPa.", "A slope of under 1 eV in the volume is within the method's error, so even its sign is unsure."]}, "run_times": {"this_property": ["r²SCAN relaxation in a fixed cell, 11 runs (58 atoms, 48 k-points): from 76 s (4 steps) to 5.2 min (8 steps) on 16 vCPUs (Intel Xeon), summing to 30 min.", "r²SCAN single point with band energies, 3 runs (58 atoms, 12 k-points): from 20 s (bands at 29 k-points) to 52 s (bands at 53 k-points) on 16 vCPUs, summing to 94 s.", "Together these used 8.3 vCPU-hours."]}}